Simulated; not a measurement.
{"formula": "LaY7O12", "space_group": "I2_12_12_1", "property": "refractive index and optical absorption", "method": {"name": "r²SCAN by independent particles, moved to HSE06's gap, without excitons, local fields, phonons or spin–orbit coupling", "program": "dft", "known_error": "In our tests on 54 crystals with direct gaps over 1.2 eV, it missed the refractive index measured below the gap by 3% on average, while Abbe numbers were about a quarter too high, and absorption near the edge was often only half the measured."}, "notes": ["r²SCAN misplaces the f levels of La, so the transitions from or to them are unreliable.", "The remaining notes are on the crystal's structure and ground state.", "The gap in r²SCAN is typically 20 to 30% too narrow, by our tests."], "structure": {"cell": {"a": 10.697, "b": 10.707, "c": 10.721}, "sites": [["La", "4c", 0, 0.25, 0.2214], ["Y", "4a", 0.2852, 0, 0.25], ["Y", "4a", 0.7786, 0, 0.25], ["Y", "4b", 0.25, 0.214, 0], ["Y", "4b", 0.25, 0.7178, 0], ["Y", "4c", 0, 0.25, 0.7172], ["Y", "8d", 0.0025, 0.4989, 0.9955], ["O", "8d", 0.0977, 0.141, 0.869], ["O", "8d", 0.104, 0.3658, 0.3765], ["O", "8d", 0.1289, 0.4001, 0.6432], ["O", "8d", 0.1335, 0.0897, 0.134], ["O", "8d", 0.1394, 0.1305, 0.5988], ["O", "8d", 0.146, 0.3711, 0.0971]], "relaxed_in": "r²SCAN", "starting_structure": "a guess, made by putting other elements into another crystal's structure, and relaxing or resizing it with learned potentials"}, "values": {"refractive_index_at_long_wavelengths": 1.9, "electronic_permittivity": 3.6, "refractive_index_at_589_nm": 1.93, "refractive_index_at_589_nm_by_polarisation": {"along a": 1.93, "along b": 1.92, "along c": 1.93}, "birefringence_at_long_wavelengths": 0.005, "birefringence_at_589_nm": 0.005, "abbe_number": 43, "onset_of_direct_absorption_at_1_per_μm_eV": 5.53, "onset_above_band_gap_eV": 0.21, "onset_of_direct_absorption_at_10_per_μm_eV": 6.31, "direct_absorption_at_589_nm_per_μm": 0, "efficiency_of_an_ideal_solar_cell_0.5_μm_thick_by_direct_absorption_percent": 0.0}, "ground_state": {"method": "r²SCAN", "program": "dft", "energy_above_hull_meV_per_atom": 13, "magnetic_order": "none"}, "notes_on_the_results": {"notes": ["Every transition is moved up by 1.01 eV, which makes the least direct gap 5.45 eV, as in HSE06. The band gap in HSE06 is 5.32 eV, and without phonons nothing is absorbed between the two.", "The transition across r²SCAN's least direct gap, at Γ, is weak: its Kane energy 2|p|²/m is 0.71 eV, as a mean over polarisations (0.00 along a, 2.1 along b and 0.00 along c). The first transition at that point whose mean Kane energy is 1 eV or more lies 0.08 eV higher.", "Some polarisation reaches 1 per μm at 5.47 eV, and at 5.57 eV all of them do, a spread of 0.11 eV. By axis, it is first reached at 5.54 eV along a, 5.47 eV along b and 5.57 eV along c.", "Up to 12 eV, the mean ε₂, smoothed, has peaks of 4.8 at 8.4 eV and 5.6 at 11.0 eV.", "The onsets share the error of HSE06's gap. In our tests on crystals other than halides to which it gave 4 to 6 eV, HSE06 missed 14 measured band gaps by 0.4 eV on average, nearly always too narrow, and 28 edges of absorption by as much, either way."]}, "run_times": {"this_property": ["HSE06 single point with band energies (40 atoms, 2×2×2 k-mesh, bands at 1 k-point): 36 s on 16 vCPUs (AMD EPYC).", "r²SCAN single point with independent-particle optics (40 atoms, 3×3×3 k-mesh, 221 empty bands): 6.8 min on 16 vCPUs (AMD EPYC).", "r²SCAN single point with independent-particle optics (40 atoms, 3×3×3 k-mesh, 1 k-point for the optics, 166 empty bands): 93 s on 4 vCPUs (AMD EPYC).", "Together these used 2.1 vCPU-hours."]}}